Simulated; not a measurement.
{"formula": "K3Ag2FeCl9", "space_group": "C2/m", "property": "relaxed structure and formation energy", "method": {"name": "r²SCAN+U+rVV10 (U = 2.5 eV on Fe)", "program": "dft", "known_error": "On oxides and halides with a U in our tests, it missed measured formation enthalpies by 0.03 eV per atom and volumes by 2% on average. Its competing phases and elements may have used any of our builds. Put on one zero, their energies agreed within 0.13 meV per atom in nine of ten, but about one magnetic run in fifty ended in another state."}, "notes": ["A learned potential took the relaxation's first steps, and DFT finished it. No distortion of lower symmetry was looked for, except any that an order of spins or orbitals brings, so the crystal may be unstable against one.", "The hull is built from a list of measured and predicted phases of these elements, in the same method. Most of those were relaxed by a learned potential and then loosely by DFT, which in a few left the potential's cell as it was.", "The energies of the metals with a U, and of O₂, F₂ and Cl₂, each have a shift that is fitted to measured formation enthalpies.", "The states at the Fermi level are averaged over about 0.1 eV.", "A label such as K1 counts that element's sites, in the structure's order.", "The formation energy is relative to bcc K, fcc Ag, Fe's fitted energy and Cl₂'s fitted energy.", "Our list of phases has no other structure of this formula, so none was compared.", "r²SCAN+U+rVV10 can choose the wrong magnetic order, or give one to a crystal that really has none."], "caution": "Some of these results are doubtful; see the notes after them.", "values": {"formation_energy_eV_per_atom": -1.389, "energy_above_hull_meV_per_atom": 21, "band_gap_eV": 0.0, "states_at_fermi_level_per_eV_per_atom": 0.12, "unenhanced_sommerfeld_coefficient_mJ_per_K2_per_mol_of_atoms": 0.29, "density_g_per_cm3": 3.14, "volume_Å3_per_atom": 24.98, "magnetic_order": "ferromagnetic", "kind_of_order_is_decided_in_this_method": true, "net_moment_μB_per_formula_unit": 4.0, "dimensions_of_bonding": 3, "is_polar": false, "nearest_neighbours_Å": {"Fe–Cl": 2.35, "Ag–Cl": 2.52, "K–Cl": 3.11}, "neighbours": {"K1": "12 Cl (2 at 3.11 and 10 at 3.49 to 3.90 Å, the nearest two 180° apart) [KCl₁₂ cuboctahedron]", "K2": "11 Cl at 3.32 to 3.74 Å [1 more Cl at 4.28 Å]", "Ag": "6 Cl at 2.52 to 2.70 Å [AgCl₆ octahedron, angles 85 to 99°]", "Fe": "6 Cl (2 at 2.35 and 4 at 2.41 Å) [FeCl₆ octahedron]", "Cl1 and Cl2": "2 Ag at 2.52 to 2.58 Å (180° apart) and 4 K at 3.32 to 3.52 Å", "Cl3": "1 Fe at 2.35 Å, 1 Ag at 2.70 Å (Fe–Cl–Ag 158°) and 3 K (1 at 3.11 and 2 at 3.50 Å)", "Cl4": "1 Fe at 2.41 Å, 1 Ag at 2.61 Å (Fe–Cl–Ag 163°) and 4 K at 3.39 to 3.90 Å"}, "lowest_mixture_of_other_formulas": [{"formula": "K2AgFeCl6", "space_group": "P2_1/c", "share_of_atoms": 0.667, "formation_energy_eV_per_atom": -1.486, "structure_is_from": "our own calculations"}, {"formula": "KAgCl3", "space_group": "R-3c", "share_of_atoms": 0.333, "formation_energy_eV_per_atom": -1.256, "structure_is_from": "the Materials Project"}], "energy_above_that_mixture_meV_per_atom": 21}, "structure": {"cell": {"a": 12.213, "b": 6.971, "c": 8.803, "beta": 90.26}, "sites": [["K", "2a", 0, 0, 0], ["K", "4i", 0.3404, 0, 0.6939], ["Ag", "4i", 0.3306, 0, 0.175], ["Fe", "2c", 0, 0, 0.5], ["Cl", "2b", 0, 0.5, 0], ["Cl", "4e", 0.25, 0.25, 0], ["Cl", "4i", 0.1304, 0, 0.3038], ["Cl", "8j", 0.105, 0.2434, 0.6288]], "relaxed_in": "r²SCAN+U+rVV10 (U = 2.5 eV on Fe)", "before_relaxation": {"source": "a calculated one from the Alexandria database", "space_group": "P-3m1", "cell": {"a": 7.214, "c": 8.834}, "sites": [["K", "1a", 0, 0, 0], ["K", "2d", "1/3", "2/3", 0.3027], ["Ag", "2d", "1/3", "2/3", 0.8268], ["Fe", "1b", 0, 0, 0.5], ["Cl", "3e", 0.5, 0, 0], ["Cl", "6i", 0.1568, 0.8432, 0.6559]]}}, "notes_on_the_results": {"notes": ["The crystal's relaxation began in space group P-3m1 with 15 atoms in the primitive cell, and didn't keep that symmetry.", "Through its 6 Cl, Ag shares corners with 3 Ag (Ag–Cl–Ag 180°) and 3 Fe. Through its 6 Cl, Fe shares corners with 6 Ag. That count leaves out K.", "Occupations of the d shells' natural orbitals, out of 1 for each spin, with U = 2.5 eV on Fe: Fe, majority 1.00 × 3, 0.99 × 2 and minority 0.37, 0.36, 0.08 × 2, 0.07.", "The electrons with a U may settle in several states, and this is the lowest that a search found in this cell.", "It has no gap, as the valence and conduction bands overlap, by at least 0.37 eV.", "The crystal comes out as a metal with its U, which suits insulators: a U favours moments, and an order of charges or orbitals that would open a gap can be missed."]}, "run_times": {"relaxation_and_ground_state": ["The learned potential PET-OMat, first guess at the structure, which DFT may not use (15 atoms): 12 s on 4 vCPUs (Intel Xeon).", "r²SCAN+U+rVV10 single point, 9 runs (15 atoms): from 24 s (36 k-points, spin-polarised) to 42 s (100 k-points, light settings) on 4 vCPUs (Intel Xeon), summing to 5.0 min.", "r²SCAN+U+rVV10 single point, 46 runs: from 8 s (15 atoms, 100 k-points, spin-polarised, light settings) to 3.7 min (30 atoms, 128 k-points, spin-polarised) on 16 vCPUs (Intel Xeon), summing to 25 min.", "r²SCAN+U+rVV10 search for the lowest filling of the orbitals, 2 runs (15 atoms, 9 k-points, spin-polarised, light settings): 30 to 40 s each on 4 vCPUs (Intel Xeon).", "r²SCAN+U+rVV10 search for the lowest filling of the orbitals (30 atoms, 9 k-points, spin-polarised, light settings): 26 s on 16 vCPUs (Intel Xeon).", "r²SCAN+U+rVV10 relaxation, 6 runs (spin-polarised): from 27 s (15 atoms, 135 k-points, 6 steps) to 3.5 min (30 atoms, 128 k-points, 6 steps) on 16 vCPUs (Intel Xeon), summing to 10 min.", "r²SCAN+U+rVV10 single point with band energies, 4 runs (15 atoms, 240 k-points, spin-polarised): from 36 s (bands at 14 k-points) to 88 s (bands at 164 k-points) on 16 vCPUs (Intel Xeon), summing to 3.5 min.", "Together these used 11 vCPU-hours."]}}